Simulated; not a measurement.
{"formula": "Ir2InSi2", "space_group": "I4/mmm", "property": "optical response and colour of a metal", "method": {"name": "r²SCAN", "program": "dft", "known_error": "In our tests on 21 metals, its reflectance near 633 nm missed the measured one by 4 percentage points in the median, but by 19 to 28 in copper, TiN and AuAl₂, and in an earlier test by 38 in VN."}, "notes": ["The spectrum is that of independent particles, without local fields or spin–orbit coupling. The free electrons' damping isn't calculated, but taken as 0.1 eV. The transitions between bands are smeared by 0.1 eV, and their lifetimes, which would smooth peaks and dips, are left out.", "A reflectance is a flat surface's at normal incidence, and the colour is that of its mirror reflection in daylight. They and ε are means over polarisations. The film is free-standing and has that mean ε, and the sunlight is AM1.5G. The sphere is far smaller than the wavelength, and a value for a range is a mean over photon energy. The dip is the lowest clear local minimum from 390 to 750 nm, and its place is only rough.", "The lowest plasmon is taken as the first energy at which ε₁ rises through zero with an ε₂ under 2, or under 5 if that zero is sharp. The strongest peak of energy loss can lie far higher. Over 8 eV ε₁ often grazes zero, so the plasmon can be many eV wide, and another zero could have counted. Its energy hasn't been tested against measurement."], "structure": {"cell": {"a": 3.685, "c": 11.765}, "sites": [["Ir", "4e", 0, 0, 0.3775], ["In", "2a", 0, 0, 0], ["Si", "4d", 0, 0.5, 0.25]], "relaxed_in": "r²SCAN", "starting_structure": "a calculated one from the Alexandria database"}, "values": {"unscreened_plasma_energy_of_free_electrons_eV": 5.36, "least_unscreened_plasma_energy_over_polarisations_eV": 3.48, "polarisation_of_plasmon_and_onset": "across c", "lowest_plasmon_eV": 18.89, "interband_onset_eV": null, "reflectance_percent": {"450 nm": 50, "550 nm": 41, "633 nm": 43, "650 nm": 44}, "permittivity_at_633_nm": {"ε1": 0.58, "ε2": 10}, "dip_in_reflectance": {"wavelength_nm": 580, "reflectance_percent": 41}, "interband_ε2": {"0.5 eV": 50, "0.75 eV": 39, "1 eV": 32, "1.25 eV": 23, "1.5 eV": 13, "2 eV": 10, "3 eV": 12, "5 eV": 10}, "colour_CIELAB": {"L*": 71, "a*": 3, "b*": -7, "C*": 8}, "sunlight_absorbed_by_an_opaque_piece_percent": 43, "daylight_through_a_10_nm_film_percent": 37, "width_of_hyperbolic_range_eV": 0.0, "absorption_of_a_small_sphere_in_water_um2_per_um3": {"400 to 700 nm": 15, "700 to 1350 nm": 6.9}, "mean_interband_ε2_from_800_to_2500_nm": 31}, "ground_state": {"method": "r²SCAN", "program": "dft", "energy_above_hull_meV_per_atom": 40, "magnetic_order": "none"}, "notes_on_the_results": {"notes": ["The free electrons' plasma energy is 5.36 eV (6.1 across c and 3.5 along c). The plasmon is given for light polarised across c, where the crystal conducts best. That polarisation's ε₁ first rises through zero at 2.11 eV, but with an ε₂ of 13 that is too damped to count as a plasmon. The lowest zero that is sharp, or has little loss, is the plasmon at 18.89 eV.", "Up to 8 eV, the mean ε₂ of the transitions between bands has a local peak of 16 at 2.7 eV. For light polarised across c, the ε₂ of the transitions between bands is already over 1 at 0.3 eV, the lowest energy that is looked at, so no onset is given. A clear window, in which it stays under 1 just above the plasmon, is looked for only where the plasmon lies under 5 eV.", "At 633 nm, by axis, ε is −2.3 + 12i across c and 6.3 + 6.3i along c. Depending on the polarisation, it reflects 50% across c and 29% along c, a contrast of 21 points.", "Between 0.5 and 5 eV, a small sphere of it in water absorbs with its most prominent peak at 1.87 eV, where its cross-section for each volume is 15 μm² per μm³ and ε is −3.9 + 13i for the polarisation that absorbs most. By 5 eV that cross-section has risen further, to 47. The sphere's plasmon needs ε₁ near −3.5 and a small ε₂.", "From 5.94 eV to 8 eV, the highest that is looked at, ε₁ is negative for one polarisation and positive for another, and that is the widest of several such stretches. But to count as hyperbolic it has to be larger in size than ε₂ in both, and no such range is 0.05 eV wide. Within that stretch it comes nearest at 6.88 eV, where ε is 0.87 + 6.0i across c and −1.6 + 9.2i along c."]}, "run_times": {"this_property": ["r²SCAN single point with independent-particle optics (5 atoms, 800 k-points, 400-point k-mesh for the optics, 65 bands, k·p interpolation between the k-points): 34 s on 4 vCPUs (AMD EPYC)."]}}